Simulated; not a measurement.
{"formula": "AgMgF3", "space_group": "Pnma", "property": "infrared spectrum", "method": {"name": "r²SCAN, from the harmonic vibrations at Γ and the Born charges", "program": "dft", "known_error": "In our tests of r²SCAN on 200 measured infrared and Raman lines of 41 crystals, half of the frequencies were within 1.6% and nine in ten within 7%, soft ones worst, but no intensity was compared with a measurement."}, "notes": ["By symmetry, the optical modes are 7Ag + 5B1g + 7B2g + 5B3g, seen in Raman spectra alone; 9B1u + 7B2u + 9B3u, seen in infrared spectra alone; and 8Au, seen in neither.", "Only a few kinds of bond are examined in naming a mode's motion, so it may also stretch others.", "The lines are at their harmonic, transverse frequencies. Stability away from Γ wasn't calculated. Intensities are areas, averaged over directions and for a mole of the formula as it's written. A relative one has the largest as 100, and is null where symmetry forbids the line. Brackets give the direction of the field that is absorbed. Only the main shares of the kinetic energy are given.", "The remaining notes are on the crystal's structure and ground state.", "r²SCAN puts Cu's and Ag's filled d levels too high, so such a compound's gap is typically 1 to 2 eV too narrow, and can close."], "caution": "Some of these results are doubtful; see the notes after them.", "values": {"infrared_active_lines": 25, "strongest_line_cm-1": 286, "its_intensity_km_per_mol": 203, "total_intensity_km_per_mol": 1198, "highest_polar_longitudinal_frequency_cm-1": 565, "lines": [{"frequency_cm-1": 24, "symmetry": "Ag", "relative_intensity": null, "raman_active": true, "kinetic_energy": "F 61%, Ag 39%"}, {"frequency_cm-1": 39, "symmetry": "B2g", "relative_intensity": null, "raman_active": true, "kinetic_energy": "F 95%"}, {"frequency_cm-1": 54, "symmetry": "B1g", "relative_intensity": null, "raman_active": true, "kinetic_energy": "F 88%"}, {"frequency_cm-1": 61, "symmetry": "Au", "relative_intensity": null, "raman_active": false, "kinetic_energy": "Ag 91%"}, {"frequency_cm-1": 70, "symmetry": "B1u (∥ c)", "relative_intensity": 0, "raman_active": false, "kinetic_energy": "Ag 95%"}, {"frequency_cm-1": 76, "symmetry": "B2g", "relative_intensity": null, "raman_active": true, "kinetic_energy": "Ag 97%"}, {"frequency_cm-1": 76, "symmetry": "Ag", "relative_intensity": null, "raman_active": true, "kinetic_energy": "Ag 72%, F 28%"}, {"frequency_cm-1": 77, "symmetry": "B3g", "relative_intensity": null, "raman_active": true, "kinetic_energy": "Ag 100%"}, {"frequency_cm-1": 83, "symmetry": "B3u (∥ a)", "relative_intensity": 4, "raman_active": false, "kinetic_energy": "Ag 88%"}, {"frequency_cm-1": 88, "symmetry": "B2g", "relative_intensity": null, "raman_active": true, "kinetic_energy": "Ag 94%"}, {"frequency_cm-1": 100, "symmetry": "B1g", "relative_intensity": null, "raman_active": true, "kinetic_energy": "Ag 82%, F 18%"}, {"frequency_cm-1": 104, "symmetry": "Ag", "relative_intensity": null, "raman_active": true, "kinetic_energy": "Ag 86%"}, {"frequency_cm-1": 105, "symmetry": "B2u (∥ b)", "relative_intensity": 15, "raman_active": false, "kinetic_energy": "F 62%, Ag 23%, Mg 15%"}, {"frequency_cm-1": 106, "symmetry": "B3u (∥ a)", "relative_intensity": 21, "raman_active": false, "kinetic_energy": "Ag 45%, F 43%"}, {"frequency_cm-1": 122, "symmetry": "B2u (∥ b)", "relative_intensity": 8, "raman_active": false, "kinetic_energy": "F 57%, Mg 23%, Ag 20%"}, {"frequency_cm-1": 127, "symmetry": "Au", "relative_intensity": null, "raman_active": false, "kinetic_energy": "F 70%, Mg 22%"}, {"frequency_cm-1": 136, "symmetry": "B1u (∥ c)", "relative_intensity": 19, "raman_active": false, "kinetic_energy": "F 45%, Ag 39%, Mg 16%"}, {"frequency_cm-1": 161, "symmetry": "B3u (∥ a)", "relative_intensity": 1, "raman_active": false, "kinetic_energy": "F 94%"}, {"frequency_cm-1": 161, "symmetry": "Ag", "relative_intensity": null, "raman_active": true, "kinetic_energy": "F 98%"}, {"frequency_cm-1": 180, "symmetry": "B1u (∥ c)", "relative_intensity": 0, "raman_active": false, "kinetic_energy": "F 92%"}, {"frequency_cm-1": 182, "symmetry": "Ag", "relative_intensity": null, "raman_active": true, "kinetic_energy": "F 99%"}, {"frequency_cm-1": 182, "symmetry": "Au", "relative_intensity": null, "raman_active": false, "kinetic_energy": "F 93%"}, {"frequency_cm-1": 183, "symmetry": "B3g", "relative_intensity": null, "raman_active": true, "kinetic_energy": "F 100%"}, {"frequency_cm-1": 191, "symmetry": "B1u (∥ c)", "relative_intensity": 0, "raman_active": false, "kinetic_energy": "F 94%"}, {"frequency_cm-1": 200, "symmetry": "Au", "relative_intensity": null, "raman_active": false, "kinetic_energy": "Mg 64%, F 36%"}, {"frequency_cm-1": 200, "symmetry": "B1g", "relative_intensity": null, "raman_active": true, "kinetic_energy": "F 95%"}, {"frequency_cm-1": 230, "symmetry": "B3u (∥ a)", "relative_intensity": 3, "raman_active": false, "kinetic_energy": "F 84%, Mg 15%"}, {"frequency_cm-1": 236, "symmetry": "B2g", "relative_intensity": null, "raman_active": true, "kinetic_energy": "F 97%"}, {"frequency_cm-1": 236, "symmetry": "B2u (∥ b)", "relative_intensity": 1, "raman_active": false, "kinetic_energy": "F 56%, Mg 43%"}, {"frequency_cm-1": 243, "symmetry": "B1u (∥ c)", "relative_intensity": 0, "raman_active": false, "kinetic_energy": "F 98%"}, {"frequency_cm-1": 253, "symmetry": "Au", "relative_intensity": null, "raman_active": false, "kinetic_energy": "F 62%, Mg 38%"}, {"frequency_cm-1": 257, "symmetry": "B3u (∥ a)", "relative_intensity": 0, "raman_active": false, "kinetic_energy": "F 83%"}, {"frequency_cm-1": 265, "symmetry": "B3u (∥ a)", "relative_intensity": 85, "raman_active": false, "kinetic_energy": "F 62%, Mg 37%"}, {"frequency_cm-1": 270, "symmetry": "B2u (∥ b)", "relative_intensity": 86, "raman_active": false, "kinetic_energy": "F 61%, Mg 39%"}, {"frequency_cm-1": 273, "symmetry": "B2g", "relative_intensity": null, "raman_active": true, "kinetic_energy": "F 99%"}, {"frequency_cm-1": 278, "symmetry": "B3g", "relative_intensity": null, "raman_active": true, "kinetic_energy": "F 100%"}, {"frequency_cm-1": 286, "symmetry": "B1u (∥ c)", "relative_intensity": 100, "raman_active": false, "kinetic_energy": "F 64%, Mg 36%"}, {"frequency_cm-1": 295, "symmetry": "Ag", "relative_intensity": null, "raman_active": true, "kinetic_energy": "F 99%"}, {"frequency_cm-1": 317, "symmetry": "B2g", "relative_intensity": null, "raman_active": true, "kinetic_energy": "F 100%"}, {"frequency_cm-1": 365, "symmetry": "B1g", "relative_intensity": null, "raman_active": true, "kinetic_energy": "F 100%", "motion": "stretches Mg–F"}, {"frequency_cm-1": 366, "symmetry": "B3g", "relative_intensity": null, "raman_active": true, "kinetic_energy": "F 100%", "motion": "stretches Mg–F"}, {"frequency_cm-1": 367, "symmetry": "Ag", "relative_intensity": null, "raman_active": true, "kinetic_energy": "F 100%", "motion": "stretches Mg–F"}, {"frequency_cm-1": 383, "symmetry": "Au", "relative_intensity": null, "raman_active": false, "kinetic_energy": "Mg 100%", "motion": "stretches Mg–F"}, {"frequency_cm-1": 387, "symmetry": "B1u (∥ c)", "relative_intensity": 8, "raman_active": false, "kinetic_energy": "Mg 98%", "motion": "stretches Mg–F"}, {"frequency_cm-1": 389, "symmetry": "B2u (∥ b)", "relative_intensity": 7, "raman_active": false, "kinetic_energy": "Mg 99%", "motion": "stretches Mg–F"}, {"frequency_cm-1": 398, "symmetry": "B1u (∥ c)", "relative_intensity": 0, "raman_active": false, "kinetic_energy": "Mg 95%", "motion": "stretches Mg–F"}, {"frequency_cm-1": 406, "symmetry": "B3u (∥ a)", "relative_intensity": 0, "raman_active": false, "kinetic_energy": "Mg 92%", "motion": "stretches Mg–F"}, {"frequency_cm-1": 440, "symmetry": "B1g", "relative_intensity": null, "raman_active": true, "kinetic_energy": "F 100%", "motion": "stretches Mg–F"}, {"frequency_cm-1": 461, "symmetry": "B3u (∥ a)", "relative_intensity": 0, "raman_active": false, "kinetic_energy": "Mg 79%, F 21%", "motion": "stretches Mg–F"}, {"frequency_cm-1": 477, "symmetry": "B2g", "relative_intensity": null, "raman_active": true, "kinetic_energy": "F 100%", "motion": "stretches Mg–F"}, {"frequency_cm-1": 482, "symmetry": "B2u (∥ b)", "relative_intensity": 3, "raman_active": false, "kinetic_energy": "F 66%, Mg 34%", "motion": "stretches Mg–F"}, {"frequency_cm-1": 485, "symmetry": "Au", "relative_intensity": null, "raman_active": false, "kinetic_energy": "F 65%, Mg 35%", "motion": "stretches Mg–F"}, {"frequency_cm-1": 485, "symmetry": "B3u (∥ a)", "relative_intensity": 80, "raman_active": false, "kinetic_energy": "F 67%, Mg 33%", "motion": "stretches Mg–F"}, {"frequency_cm-1": 489, "symmetry": "B2u (∥ b)", "relative_intensity": 74, "raman_active": false, "kinetic_energy": "F 67%, Mg 33%", "motion": "stretches Mg–F"}, {"frequency_cm-1": 491, "symmetry": "Au", "relative_intensity": null, "raman_active": false, "kinetic_energy": "F 67%, Mg 33%", "motion": "stretches Mg–F"}, {"frequency_cm-1": 494, "symmetry": "B1u (∥ c)", "relative_intensity": 72, "raman_active": false, "kinetic_energy": "F 68%, Mg 32%", "motion": "stretches Mg–F"}, {"frequency_cm-1": 499, "symmetry": "B3g", "relative_intensity": null, "raman_active": true, "kinetic_energy": "F 100%", "motion": "stretches Mg–F"}]}, "structure": {"cell": {"a": 5.539, "b": 7.773, "c": 5.53}, "sites": [["Ag", "4c", 0.015, 0.25, 0.5044], ["Mg", "4a", 0, 0, 0], ["F", "4c", 0.4925, 0.25, 0.4299], ["F", "8d", 0.2307, 0.5364, 0.2694]], "relaxed_in": "r²SCAN", "starting_structure": "a calculated one from the Alexandria database"}, "ground_state": {"method": "r²SCAN", "program": "dft", "energy_above_hull_meV_per_atom": 0, "magnetic_order": "none"}, "notes_on_the_results": {"notes": ["The second strongest line, at 270 cm⁻¹, is 86% as strong as the strongest, so a small error could make them change places.", "The Born charges, as means over directions and each element's atoms, are 1.41 for Ag, 2.08 for Mg and −1.16 for F.", "The lowest vibration at Γ, at 24 cm⁻¹, is too near zero to tell whether the crystal would distort."]}, "run_times": {"this_property": ["r²SCAN DFPT Γ-point phonons, permittivity and Born charges with their ground state (20 atoms, 72 k-points, further k-points of its own for the field's response): 93 s on 16 vCPUs (Intel Xeon)."]}}